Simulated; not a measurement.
{"formula": "CsLiCd2Br6", "space_group": "C2/c", "property": "relaxed structure and formation energy", "method": {"name": "r²SCAN+rVV10", "program": "dft"}, "notes": ["The hull is built from a list of measured and predicted phases of these elements, in the same method. Most of those were relaxed by a learned potential and then loosely by DFT, which in a few left the potential's cell as it was.", "A label such as Br1 counts that element's sites, in the structure's order.", "The formation energy is relative to bcc Cs, bcc Li, hcp Cd and solid Br₂.", "Our list of phases has no other structure of this formula, so none was compared.", "The gap of a halide in r²SCAN+rVV10 is typically 25 to 35% too narrow, by our tests."], "caution": "Some of these results are doubtful; see the notes after them.", "structure": {"cell": {"a": 15.291, "b": 12.859, "c": 7.353, "beta": 113.58}, "sites": [["Cs", "4e", 0, 0.1884, 0.25], ["Li", "4e", 0, 0.5787, 0.25], ["Cd", "8f", 0.2403, 0.1053, 0.905], ["Br", "8f", 0.1009, 0.4209, 0.1458], ["Br", "8f", 0.1372, 0.0179, 0.0756], ["Br", "8f", 0.1498, 0.2824, 0.7423]], "relaxed_in": "r²SCAN+rVV10", "before_relaxation": {"source": "a calculated one from the Alexandria database", "space_group": "C2/c", "cell": {"a": 15.627, "b": 13.449, "c": 7.807, "beta": 115.2}, "sites": [["Cs", "4e", 0, 0.1877, 0.25], ["Li", "4e", 0, 0.6409, 0.25], ["Cd", "8f", 0.2383, 0.1041, 0.9065], ["Br", "8f", 0.0965, 0.4124, 0.0969], ["Br", "8f", 0.1419, 0.0191, 0.0747], ["Br", "8f", 0.1507, 0.2723, 0.734]]}}, "values": {"formation_energy_eV_per_atom": -1.352, "energy_above_hull_meV_per_atom": 59, "cohesive_energy_eV_per_atom": 2.75, "band_gap_eV": 3.47, "gap_is_direct": false, "least_direct_gap_eV": 3.52, "density_g_per_cm3": 4.23, "volume_Å3_per_atom": 33.12, "magnetic_order": "none", "dimensions_of_bonding": 3, "is_polar": false, "nearest_neighbours_Å": {"Cd–Br": 2.62, "Li–Br": 2.69, "Cs–Br": 3.59}, "neighbours": {"Cs": "8 Br (2 at 3.59, 2 at 3.61 and 4 at 3.63 Å)", "Li": "6 Br (2 at 2.69, 2 at 2.83 and 2 at 2.92 Å) [LiBr₆ octahedron, angles 81 to 105°]", "Cd": "5 Br at 2.62 to 2.85 Å", "Br1": "1 Cd at 2.62 Å, 2 Li at 2.69 and 2.83 Å and 1 Cs at 3.59 Å", "Br2": "2 Cd at 2.63 and 2.79 Å (115° apart) and 2 Cs at 3.61 and 3.63 Å", "Br3": "2 Cd at 2.68 and 2.85 Å, 1 Li at 2.92 Å and 1 Cs at 3.63 Å"}, "shortest_distances_of_other_pairs_Å": {"Li–Cd": 3.78, "Cd–Cd": 3.94}, "lowest_mixture_of_other_formulas": [{"formula": "CsCdBr3", "space_group": "P6_3/mmc", "share_of_atoms": 0.5, "formation_energy_eV_per_atom": -1.498, "structure_is_from": "the Materials Project"}, {"formula": "CdBr2", "space_group": "P6_3mc", "share_of_atoms": 0.3, "formation_energy_eV_per_atom": -1.048, "structure_is_from": "the Materials Project"}, {"formula": "LiBr", "space_group": "Fm-3m", "share_of_atoms": 0.2, "formation_energy_eV_per_atom": -1.736, "structure_is_from": "the Materials Project"}], "energy_above_that_mixture_meV_per_atom": 59}, "notes_on_the_results": {"notes": ["DFT reaches this structure both by itself and after a learned potential has taken the relaxation's first steps. No distortion of lower symmetry was looked for, except any that an order of spins or orbitals brings, so the crystal may be unstable against one.", "The crystal's relaxation moved far from the starting structure.", "Through its 6 Br, Li shares edges with 2 Li and 2 Cd, and corners with 4 Cd. Through its 5 Br, Cd shares edges with 1 Li and 1 Cd, and corners with 2 Li and 2 Cd (Cd–Br–Cd 115°). That count leaves out Cs.", "No moments survive from a start with parallel spins.", "The band gap is indirect, from the zone-boundary point k = (1, 0, 0) to Γ. The least direct gap lies at Γ. Here k is in the reciprocal axes of the conventional cell."], "on_the_method": {"known_error": "On compounds with a large volume per atom in our tests, it missed measured formation enthalpies by 0.06 eV per atom and volumes by 1.7% on average. Its competing phases and elements may have used any of our builds. Put on one zero, their energies agreed within 0.13 meV per atom in nine of ten, but about one magnetic run in fifty ended in another state."}}, "run_times": {"relaxation_and_ground_state": ["The learned potential PET-MAD, first guess at the structure, which DFT may not use (20 atoms): 10 s on 4 vCPUs (AMD EPYC).", "r²SCAN+rVV10 single point, 3 runs (20 atoms): from 10 s (18 k-points, spin-polarised) to 13 s (75 k-points) on 16 vCPUs (Intel Xeon), summing to 36 s.", "r²SCAN+rVV10 relaxation, 2 runs (20 atoms): 15 s (18 k-points, 6 steps) and 18 s (12 k-points, 7 steps) on 16 vCPUs (Intel Xeon).", "r²SCAN+rVV10 single point with band energies, 2 runs (20 atoms, 18 k-points): 16 s (bands at 58 k-points) and 17 s (bands at 21 k-points) on 16 vCPUs (Intel Xeon).", "Together these used 28 vCPU-minutes."]}}